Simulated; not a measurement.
{"formula": "TiV2W", "space_group": "F-43m", "property": "relaxed structure and formation energy", "method": {"name": "r²SCAN", "program": "dft", "known_error": "On magnetic metals in our tests, it missed measured formation enthalpies by 0.08 eV per atom and volumes by 2% on average. Its competing phases and elements may have used any of our builds. Put on one zero, their energies agreed within 0.13 meV per atom in nine of ten, but about one magnetic run in fifty ended in another state."}, "notes": ["A learned potential took the relaxation's first steps, and DFT finished it. No distortion of lower symmetry was looked for, except any that an order of spins or orbitals brings, so the crystal may be unstable against one.", "The values with spin–orbit coupling rest on a further run, with no atom moved and the spins started along c. All the others leave it out.", "The hull is built from a list of measured and predicted phases of these elements, in the same method. Most of those were relaxed by a learned potential and then loosely by DFT, which in a few left the potential's cell as it was.", "In our tests the cohesive energies of 22 transition metals missed by 0.4 eV per atom on average, and a compound carries its elements' errors in proportion.", "The states at the Fermi level are averaged over about 0.1 eV.", "A label such as V1 counts that element's sites, in the structure's order.", "The formation energy is relative to ω-Ti (lower in r²SCAN than its usual form), bcc V and bcc W.", "r²SCAN can give a metal moments that are too large, or that the real one lacks, and can choose the wrong order.", "r²SCAN's large moments on V made several metals' volumes over 5% too large in our tests."], "caution": "Some of these results are doubtful; see the notes after them.", "values": {"formation_energy_eV_per_atom": 0.008, "energy_above_hull_meV_per_atom": 56, "cohesive_energy_eV_per_atom": 5.49, "band_gap_eV": 0.0, "states_at_fermi_level_per_eV_per_atom": 0.93, "unenhanced_sommerfeld_coefficient_mJ_per_K2_per_mol_of_atoms": 2.19, "density_g_per_cm3": 9.25, "volume_Å3_per_atom": 14.97, "magnetic_order": "antiferromagnetic", "kind_of_order_is_decided_in_this_method": true, "net_moment_μB_per_formula_unit": 0.0, "formation_energy_with_spin_orbit_eV_per_atom": 0.018, "band_gap_with_spin_orbit_eV": 0.0, "states_at_fermi_level_with_spin_orbit_per_eV_per_atom": 0.91, "dimensions_of_bonding": 3, "is_polar": false, "nearest_neighbours_Å": {"Ti–V": 2.69, "Ti–W": 2.69, "V–V": 2.69}, "neighbours": {"Ti": "10 V (4 at 2.69 and 6 at 3.10 Å) and 4 W at 2.69 Å", "V1": "4 V at 2.69 Å, 4 W at 2.69 Å and 6 Ti at 3.10 Å", "V2": "4 V at 2.69 Å, 4 Ti at 2.69 Å and 6 W at 3.10 Å", "W": "4 Ti at 2.69 Å and 10 V (4 at 2.69 and 6 at 3.10 Å)"}, "lowest_mixture_of_other_formulas": [{"formula": "TiV2", "space_group": "I4/mmm", "share_of_atoms": 0.45, "formation_energy_eV_per_atom": -0.016, "structure_is_from": "Alexandria"}, {"formula": "V4W5", "space_group": "C2/m", "share_of_atoms": 0.45, "formation_energy_eV_per_atom": -0.09, "structure_is_from": "OQMD"}, {"formula": "Ti", "share_of_atoms": 0.1}], "energy_above_that_mixture_meV_per_atom": 56}, "structure": {"cell": {"a": 6.21}, "sites": [["Ti", "4a", 0, 0, 0], ["V", "4b", 0.5, 0.5, 0.5], ["V", "4c", 0.25, 0.25, 0.25], ["W", "4d", 0.75, 0.75, 0.75]], "relaxed_in": "r²SCAN", "before_relaxation": {"source": "a calculated one from the Open Quantum Materials Database", "space_group": "F-43m", "cell": {"a": 6.176}, "sites": [["Ti", "4a", 0, 0, 0], ["V", "4b", 0.5, 0.5, 0.5], ["V", "4c", 0.25, 0.25, 0.25], ["W", "4d", 0.75, 0.75, 0.75]]}}, "notes_on_the_results": {"notes": ["Another structure of this formula, one built by analogy with a form of TiWMn₂, in space group Fm-3m, lies 32 meV per atom below the crystal. That structure has a formation energy of −0.023 eV per atom and 14.9 Å³ per atom, and is listed with 4 atoms in its primitive cell. On its own mesh of k-points, that structure's gap is zero in r²SCAN.", "In its magnetic order, a distortion strains the crystal by up to 1.0% and shifts atoms by up to 0.01 Å, which is averaged out in the structure that is given."]}, "run_times": {"relaxation_and_ground_state": ["The learned potential PET-OMat, first guess at the structure, which DFT may not use (4 atoms): 13 s on 4 vCPUs (Intel Xeon).", "r²SCAN single point, 11 runs: from 3 s (4 atoms, 8×8×8 k-mesh, light settings) to 23 s (16 atoms, 128 k-points, spin-polarised, light settings) on 4 vCPUs, summing to 1.9 min.", "r²SCAN single point, 2 runs (8 atoms, spin-polarised): 11 s (864 k-points) and 41 s (2,048 k-points) on 16 vCPUs (Intel Xeon).", "r²SCAN relaxation (4 atoms, 9×9×9 k-mesh, spin-polarised, 6 steps): 9 s on 4 vCPUs (AMD EPYC).", "r²SCAN relaxation, 5 runs (spin-polarised): from 11 s (8 atoms, 392 k-points, 5 steps) to 37 s (8 atoms, 2,048 k-points, 5 steps) on 16 vCPUs (Intel Xeon), summing to 1.7 min.", "r²SCAN single point with band energies (8 atoms, 864 k-points, bands at 180 k-points, spin-polarised): 22 s on 16 vCPUs (Intel Xeon).", "r²SCAN single point with density of states (8 atoms, 196 k-points, 1,568-point k-mesh for the density of states, spin-polarised): 17 s on 16 vCPUs (Intel Xeon).", "r²SCAN+SOC single point with density of states (8 atoms, 196 k-points, 1,568-point k-mesh for the density of states): 54 s on 16 vCPUs (Intel Xeon).", "Together these used 75 vCPU-minutes."]}}